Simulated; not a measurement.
{"material": "Ni(001) on Nb-ended Nb₂AlC(0001) (211 MAX structure)", "family": "metal films on ceramics with which they would react", "design": {"metal": "Ni(001)", "substrate": "Nb2AlC(0001):Nb"}, "interface": "Ni(001) on Nb-ended Nb₂AlC(0001) (211 MAX structure)", "metal_structure": "fcc", "model": "A clean film on a clean face, at 0 K. It is strained to a common cell with at least six of its atoms to a layer, and never to a smaller one or a multiple of that, even where the two lattices match, so it usually meets the face at many different sites. The work of adhesion is the work to part them, or twice the metal's surface energy if that is less. The contact angle follows from it by the Young–Dupré equation.", "method": "r²SCAN+rVV10 with PAW at 450 eV, in the DFT code. The learned potential PET-MAD searched for the face's reconstruction and the film's placing, and DFT relaxed the lowest that it found, with the ceramic's lower half held and the film's outer layers rigid. There is no dipole correction. Each material's crystal and surface energy, and an insulator's band edges, were calculated once beforehand, and aren't among this design's timed runs.", "check_against_measurements": {"summary": "This method failed its check. On 45 pairs that would react, changes in the work of adhesion were 1.3 J/m² from those of liquid drops, mostly read at second hand, where 0.45 was allowed and predicting none gives 0.94. Under half of the large changes had the right sign. The drops' works were divided by 0.78, for temperature. A real drop lies on the products of its reaction, while this film lies on the unreacted crystal. The angle was not scored, and the height and any barrier are unchecked.", "properties": {}}, "warnings": ["This face's ending names its highest atoms, or an ionic crystal's highest cation, which needn't make up its whole outer plane.", "The pair was screened for reactions by a potential with no spin, which can miss this metal's."], "caution": "Some of these results are doubtful; see the notes after them.", "work_of_adhesion_J_per_m2": 5.44, "work_to_part_J_per_m2": 5.44, "work_to_part_before_sides_relax_J_per_m2": 5.66, "work_to_part_by_PET_MAD_J_per_m2": 5.27, "contact_angle_degrees": 30, "metal_surface_energy_J_per_m2": 2.91, "ceramic_surface_energy_mean_of_both_faces_J_per_m2": 2.66, "first_layer_above_highest_ceramic_atom_angstrom": 2.12, "first_layer_to_nearest_ceramic_atom": {"Ni–Nb": {"least_angstrom": 2.39, "mean_angstrom": 2.49}, "Ni–C": {"least_angstrom": 3.37, "mean_angstrom": 3.59}, "Ni–Al": {"least_angstrom": 6.96, "mean_angstrom": 7.01}}, "in_the_top_angstrom_of_a_cell_of_the_bare_face": "1 Nb", "area_angstrom2": 83.2, "film_principal_strains": [-0.0207, -0.0576], "angle_as_laid_between_film_shortest_in_plane_bond_and_face_shortest_repeat_degrees": 4.3, "k_mesh": [5, 2, 1], "crystals": ["Nb₂AlC is indexed in P63/mmc, with a = 3.099 Å, c = 13.924 Å, as DFT relaxed it. It started from the Materials Project's entry mp-996162, which PET-MAD relaxed first."], "structure_relaxed_by_PET_MAD": {"cell_angstrom": [[4.648, 2.684, 0.0], [-7.747, 13.419, 0.0], [0.0, 0.0, 30.242]], "elements": ["Nb", "Nb", "Nb", "Nb", "Nb", "Nb", "Nb", "Nb", "Nb", "Nb", "C", "C", "C", "C", "C", "C", "C", "C", "C", "C", "Nb", "Nb", "Nb", "Nb", "Nb", "Nb", "Nb", "Nb", "Nb", "Nb", "Al", "Al", "Al", "Al", "Al", "Al", "Al", "Al", "Al", "Al", "Nb", "Nb", "Nb", "Nb", "Nb", "Nb", "Nb", "Nb", "Nb", "Nb", "C", "C", "C", "C", "C", "C", "C", "C", "C", "C", "Nb", "Nb", "Nb", "Nb", "Nb", "Nb", "Nb", "Nb", "Nb", "Nb", "Al", "Al", "Al", "Al", "Al", "Al", "Al", "Al", "Al", "Al", "Ni", "Ni", "Ni", "Ni", "Ni", "Ni", "Ni", "Ni", "Ni", "Ni", "Ni", "Ni", "Ni", "Ni", "Ni", "Ni", "Ni", "Ni", "Ni", "Ni", "Ni", "Ni", "Ni", "Ni", "Ni", "Ni", "Ni", "Ni", "Ni", "Ni", "Ni", "Ni", "Ni", "Ni", "Ni", "Ni", "Ni", "Ni", "Ni", "Ni", "Ni", "Ni", "Ni", "Ni", "Ni", "Ni", "Ni", "Ni", "Ni", "Ni", "Ni", "Ni", "Ni", "Ni", "Ni", "Ni", "Ni", "Ni", "Ni", "Ni"], "positions_angstrom": [[-1.64, 11.63, 17.201], [-4.705, 11.663, 17.17], [0.008, 8.968, 17.249], [-3.146, 8.985, 17.23], [1.628, 6.218, 17.232], [-1.525, 6.209, 17.24], [3.12, 3.539, 17.167], [0.085, 3.579, 17.196], [-3.108, 14.357, 17.192], [-6.209, 14.289, 17.196], [-6.223, 10.732, 15.948], [-4.65, 13.426, 15.929], [-4.689, 8.052, 16.01], [-3.144, 10.733, 15.947], [-3.094, 5.358, 16.013], [-1.563, 8.044, 16.067], [-1.494, 2.672, 15.964], [0.032, 5.37, 15.972], [-7.737, 13.421, 15.89], [1.578, 2.67, 15.916], [-4.668, 9.816, 14.708], [-3.107, 12.515, 14.684], [-3.099, 7.157, 14.754], [-1.561, 9.817, 14.73], [-1.537, 4.482, 14.722], [0.004, 7.17, 14.757], [0.02, 1.797, 14.675], [1.572, 4.49, 14.69], [-6.198, 12.514, 14.666], [-4.643, 15.196, 14.666], [-1.553, 11.608, 12.448], [-4.649, 11.612, 12.441], [-0.001, 8.942, 12.463], [-3.101, 8.929, 12.457], [1.546, 6.283, 12.459], [-1.552, 6.272, 12.464], [3.098, 3.588, 12.44], [-0.0, 3.601, 12.449], [-3.098, 14.305, 12.435], [1.55, 0.893, 12.434], [-4.648, 9.84, 10.206], [-3.099, 12.524, 10.206], [-3.099, 7.157, 10.206], [-1.55, 9.84, 10.206], [-1.55, 4.473, 10.206], [0.0, 7.157, 10.206], [0.0, 1.789, 10.206], [1.55, 4.473, 10.206], [-6.198, 12.524, 10.206], [3.099, 1.789, 10.206], [-6.197, 10.736, 8.96], [-4.647, 13.419, 8.96], [-4.647, 8.052, 8.96], [-3.098, 10.736, 8.96], [-3.098, 5.368, 8.96], [-1.548, 8.052, 8.96], [-1.548, 2.684, 8.96], [0.001, 5.368, 8.96], [0.001, 0.0, 8.96], [1.551, 2.684, 8.96], [-1.547, 11.631, 7.708], [-4.646, 11.631, 7.708], [0.003, 8.947, 7.708], [-3.096, 8.947, 7.708], [1.552, 6.263, 7.708], [-1.547, 6.263, 7.708], [3.102, 3.58, 7.708], [0.003, 3.58, 7.708], [-3.096, 14.315, 7.708], [-6.195, 14.315, 7.708], [-4.648, 9.841, 5.5], [-3.099, 12.524, 5.5], [-3.099, 7.157, 5.5], [-1.549, 9.841, 5.5], [-1.549, 4.473, 5.5], [0.0, 7.157, 5.5], [0.0, 1.789, 5.5], [1.55, 4.473, 5.5], [-6.198, 12.524, 5.5], [3.099, 1.789, 5.5], [1.217, 10.558, 19.381], [-0.136, 8.641, 19.577], [3.184, 9.434, 19.54], [-0.651, 11.924, 19.381], [2.646, 12.605, 19.298], [-1.357, 15.098, 19.252], [-2.685, 13.097, 19.306], [0.677, 13.835, 19.407], [-3.315, 16.387, 19.285], [-0.016, 17.099, 19.29], [-4.038, 19.592, 19.384], [-5.362, 17.663, 19.358], [-2.008, 18.376, 19.298], [-5.931, 20.919, 19.361], [-2.688, 21.564, 19.323], [2.854, 11.033, 21.24], [1.529, 9.033, 21.257], [0.192, 7.032, 21.238], [0.933, 12.265, 21.199], [-0.427, 10.322, 21.213], [0.296, 15.497, 21.138], [-1.05, 13.526, 21.154], [-2.377, 11.548, 21.188], [-1.676, 16.724, 21.15], [-3.01, 14.772, 21.145], [-2.309, 19.946, 21.177], [-3.645, 17.971, 21.144], [-4.99, 16.002, 21.138], [-4.272, 21.172, 21.209], [-5.624, 19.226, 21.194], [1.218, 10.646, 23.008], [-0.125, 8.678, 23.008], [3.18, 9.394, 23.008], [-0.745, 11.898, 23.008], [2.561, 12.614, 23.008], [-1.365, 15.119, 23.008], [-2.708, 13.151, 23.008], [0.598, 13.866, 23.008], [-3.327, 16.371, 23.008], [-0.022, 17.087, 23.008], [-3.947, 19.592, 23.008], [-5.29, 17.624, 23.008], [-1.984, 18.34, 23.008], [-5.91, 20.844, 23.008], [-2.604, 21.56, 23.008], [2.871, 11.004, 24.742], [1.528, 9.036, 24.742], [0.185, 7.068, 24.742], [0.908, 12.256, 24.742], [-0.435, 10.288, 24.742], [0.288, 15.477, 24.742], [-1.055, 13.509, 24.742], [-2.398, 11.541, 24.742], [-1.674, 16.729, 24.742], [-3.017, 14.761, 24.742], [-2.294, 19.95, 24.742], [-3.637, 17.982, 24.742], [-4.98, 16.014, 24.742], [-4.257, 21.202, 24.742], [-5.6, 19.234, 24.742]]}, "structure_relaxed_by_DFT": {"cell_angstrom": [[4.648, 2.684, 0.0], [-7.747, 13.419, 0.0], [0.0, 0.0, 30.242]], "elements": ["Nb", "Nb", "Nb", "Nb", "Nb", "Nb", "Nb", "Nb", "Nb", "Nb", "C", "C", "C", "C", "C", "C", "C", "C", "C", "C", "Nb", "Nb", "Nb", "Nb", "Nb", "Nb", "Nb", "Nb", "Nb", "Nb", "Al", "Al", "Al", "Al", "Al", "Al", "Al", "Al", "Al", "Al", "Nb", "Nb", "Nb", "Nb", "Nb", "Nb", "Nb", "Nb", "Nb", "Nb", "C", "C", "C", "C", "C", "C", "C", "C", "C", "C", "Nb", "Nb", "Nb", "Nb", "Nb", "Nb", "Nb", "Nb", "Nb", "Nb", "Al", "Al", "Al", "Al", "Al", "Al", "Al", "Al", "Al", "Al", "Ni", "Ni", "Ni", "Ni", "Ni", "Ni", "Ni", "Ni", "Ni", "Ni", "Ni", "Ni", "Ni", "Ni", "Ni", "Ni", "Ni", "Ni", "Ni", "Ni", "Ni", "Ni", "Ni", "Ni", "Ni", "Ni", "Ni", "Ni", "Ni", "Ni", "Ni", "Ni", "Ni", "Ni", "Ni", "Ni", "Ni", "Ni", "Ni", "Ni", "Ni", "Ni", "Ni", "Ni", "Ni", "Ni", "Ni", "Ni", "Ni", "Ni", "Ni", "Ni", "Ni", "Ni", "Ni", "Ni", "Ni", "Ni", "Ni", "Ni"], "positions_angstrom": [[-1.631, 11.628, 17.17], [-4.687, 11.659, 17.146], [0.017, 8.976, 17.215], [-3.14, 8.99, 17.188], [1.607, 6.227, 17.194], [-1.533, 6.207, 17.21], [3.118, 3.54, 17.15], [0.08, 3.59, 17.172], [-3.102, 14.359, 17.158], [-6.212, 14.29, 17.16], [-6.215, 10.737, 15.916], [-4.648, 13.427, 15.904], [-4.684, 8.053, 15.954], [-3.135, 10.739, 15.898], [-3.094, 5.364, 15.965], [-1.559, 8.047, 16.014], [-1.503, 2.677, 15.946], [0.023, 5.371, 15.934], [-7.736, 13.422, 15.868], [1.576, 2.673, 15.898], [-4.669, 9.827, 14.677], [-3.109, 12.524, 14.661], [-3.098, 7.158, 14.718], [-1.56, 9.824, 14.696], [-1.539, 4.478, 14.696], [0.002, 7.167, 14.724], [0.016, 1.797, 14.664], [1.571, 4.484, 14.674], [-6.197, 12.52, 14.647], [-4.643, 15.202, 14.651], [-1.553, 11.612, 12.432], [-4.644, 11.615, 12.424], [0.007, 8.945, 12.447], [-3.1, 8.935, 12.441], [1.545, 6.28, 12.443], [-1.547, 6.273, 12.448], [3.103, 3.585, 12.425], [0.002, 3.594, 12.434], [-3.097, 14.308, 12.419], [1.549, 0.895, 12.42], [-4.648, 9.84, 10.206], [-3.099, 12.524, 10.206], [-3.099, 7.157, 10.206], [-1.55, 9.84, 10.206], [-1.55, 4.473, 10.206], [0.0, 7.157, 10.206], [0.0, 1.789, 10.206], [1.55, 4.473, 10.206], [-6.198, 12.524, 10.206], [3.099, 1.789, 10.206], [-6.197, 10.736, 8.96], [-4.647, 13.419, 8.96], [-4.647, 8.052, 8.96], [-3.098, 10.736, 8.96], [-3.098, 5.368, 8.96], [-1.548, 8.052, 8.96], [-1.548, 2.684, 8.96], [0.001, 5.368, 8.96], [0.001, 0.0, 8.96], [1.551, 2.684, 8.96], [-1.547, 11.631, 7.708], [-4.646, 11.631, 7.708], [0.003, 8.947, 7.708], [-3.096, 8.947, 7.708], [1.552, 6.263, 7.708], [-1.547, 6.263, 7.708], [3.102, 3.58, 7.708], [0.003, 3.58, 7.708], [-3.096, 14.315, 7.708], [-6.195, 14.315, 7.708], [-4.648, 9.841, 5.5], [-3.099, 12.524, 5.5], [-3.099, 7.157, 5.5], [-1.549, 9.841, 5.5], [-1.549, 4.473, 5.5], [0.0, 7.157, 5.5], [0.0, 1.789, 5.5], [1.55, 4.473, 5.5], [-6.198, 12.524, 5.5], [3.099, 1.789, 5.5], [1.22, 10.532, 19.324], [-0.145, 8.644, 19.577], [3.194, 9.447, 19.536], [-0.629, 11.922, 19.359], [2.647, 12.604, 19.244], [-1.357, 15.1, 19.221], [-2.677, 13.095, 19.287], [0.686, 13.836, 19.404], [-3.321, 16.387, 19.275], [-0.022, 17.101, 19.276], [-4.065, 19.598, 19.366], [-5.371, 17.664, 19.349], [-2.028, 18.382, 19.282], [-5.938, 20.953, 19.305], [-2.694, 21.572, 19.283], [2.852, 11.034, 21.221], [1.528, 9.037, 21.23], [0.195, 7.038, 21.219], [0.94, 12.263, 21.176], [-0.423, 10.322, 21.188], [0.299, 15.497, 21.113], [-1.045, 13.524, 21.126], [-2.369, 11.545, 21.162], [-1.678, 16.723, 21.13], [-3.008, 14.772, 21.123], [-2.318, 19.954, 21.153], [-3.65, 17.978, 21.119], [-4.995, 16.005, 21.112], [-4.279, 21.18, 21.183], [-5.632, 19.23, 21.175], [1.216, 10.65, 22.983], [-0.126, 8.682, 22.983], [3.179, 9.397, 22.983], [-0.746, 11.902, 22.983], [2.559, 12.618, 22.983], [-1.366, 15.123, 22.983], [-2.709, 13.154, 22.983], [0.597, 13.87, 22.983], [-3.329, 16.375, 22.983], [-0.023, 17.091, 22.983], [-3.948, 19.596, 22.983], [-5.291, 17.627, 22.983], [-1.986, 18.343, 22.983], [-5.911, 20.848, 22.983], [-2.606, 21.564, 22.983], [2.869, 11.007, 24.716], [1.526, 9.039, 24.716], [0.184, 7.071, 24.716], [0.907, 12.26, 24.716], [-0.436, 10.292, 24.716], [0.287, 15.48, 24.716], [-1.056, 13.512, 24.716], [-2.399, 11.544, 24.716], [-1.676, 16.733, 24.716], [-3.019, 14.765, 24.716], [-2.296, 19.953, 24.716], [-3.638, 17.985, 24.716], [-4.981, 16.017, 24.716], [-4.258, 21.206, 24.716], [-5.601, 19.238, 24.716]]}, "notes_on_the_results": {"known_limit": "The work to part is the strained film's, while the metal's surface energy is the unstrained one. The contact angle, the cap on the work of adhesion and any interface energy therefore mix the two, and may be biased where the strain changes the film's area by over 5%, as it does in this cell. The size of that bias wasn't calculated. ", "warnings": ["The ceramic itself would cleave for less than the work of adhesion, at 5.33 J/m².", "By PET-MAD's energies of known phases, these two would react, by 0.25 eV an atom. This is their contact before any new phase has grown."]}, "run_times": ["search of a film's placings with PET-MAD (140 atoms): 44 s on 16 vCPUs (AMD EPYC).", "r²SCAN+rVV10 relaxation of a slab (140 atoms): 528 s on 60 vCPUs (AMD EPYC).", "r²SCAN+rVV10 relaxation of a slab, 4 runs (60 to 80 atoms): 52 to 1,467 s each on 16 vCPUs (AMD EPYC)."]}